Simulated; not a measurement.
{"material": "amorphous Ta₇₁Hf₂₉ oxide", "family": "optical oxide films and glasses", "design": {"base": "Ta", "second": "Hf", "second_percent": 29, "third": null, "third_percent": 0, "fourth": null, "fourth_percent": 0}, "nominal_atomic_percent": {"Hf": 8.64, "O": 70.19, "Ta": 21.16}, "method": "The learned potential PET-MAD-S 1.6 cooled 6 melts of about 104 atoms (starting temperature 4200 to 4500 K) at 92 to 99 K/ps, with its pressure corrected to DFT's, to 45% of their starting temperature, and then to 300 K in a few ps. r²SCAN+rVV10 then relaxed each glass's atoms and volume at 0 K. Springs kept the hot anions from pairing. So fast a quench leaves more disorder than a real glass has, and the composition may really crystallise or unmix. VASP then calculated the cells in r²SCAN+rVV10 at one k-point, without spin. A learned potential proposes how the ions follow a strain or a field, and directions in which it slides are pinned. That can leave one cell's modulus a fifth too high. The moduli are Voigt's averages, an upper bound. Neighbours are counted within 1.32 times the cation's usual distance to its three nearest anions, and their means are over the cations. The mean bond length averages each kind of bond's median. The formation energy is from the elements' crystals and molecules, with no correction. The electrons' responses are plain r²SCAN's. The spectrum is of independent electrons on a finer mesh, with the empty bands raised by HSE06's shift. Tauc's line is fitted where α is 30,000 to 200,000 per cm, and no gap is given where it ends well below the cells' lowest transitions. The index is at 633 nm, from ε∞ in a finite field, with that spectrum's dispersion.", "check_against_measurements": {"summary": "Against measurements on dense films and bulk glasses of oxides and oxynitrides, this method's mean error, and its root-mean-square error in a change, were: density 1% low and 5% (45 cases); Young's modulus 18% low and 21% (29 cases); index 1% high and 3% (34 cases); dielectric constant κ 3% low and 37% (76 cases); Tauc gap 13% low and 23% (31 cases, and 1 with no value). Over amorphous materials of all sorts, they were 1% high and 2% for 50 bond lengths, and 1% high and 13% for 53 coordination numbers. No formation energy or thermal conductivity was compared.", "properties": {"density": {"bar": "met", "least_change_taken_as_resolved": "12%"}, "Young's modulus": {"bar": "missed, with an error in a change of 21% (23% among films), against a bar of 11% and 64% for predicting no change", "least_change_taken_as_resolved": "26%"}, "refractive index": {"bar": "missed, with an error in a change of 4.1% among films, against a bar of 3.5% and 19% for predicting no change", "least_change_taken_as_resolved": "7%"}, "dielectric constant κ": {"bar": "missed, with an error in a change of 37% (45% among films), against a bar of 15% and 90% for predicting no change", "least_change_taken_as_resolved": "57%"}, "Tauc gap": {"bar": "missed, with an error in a change of 23%, against a bar of 9% and 39% for predicting no change", "least_change_taken_as_resolved": "26%"}, "mean bond length": {"bar": "missed, with an error in a change of 2.7% among films, against a bar of 2% and 22% for predicting no change", "least_change_taken_as_resolved": "4%"}, "mean coordination number": {"bar": "missed, with an error in a change of 13% (15% among films), against a bar of 10% and 69% for predicting no change", "least_change_taken_as_resolved": "17%"}}}, "density_g_per_cm3": {"mean": 8.052, "standard_error": 0.122, "cells": 6}, "youngs_modulus_gpa": {"mean": 106.365, "standard_error": 5.629, "cells": 6}, "refractive_index": {"mean": 2.121, "standard_error": 0.017, "cells": 4}, "static_dielectric_constant": {"mean": 19.501, "standard_error": 0.734, "cells": 4}, "tauc_gap_ev": {"mean": 4.695, "standard_error": 0.064, "cells": 4}, "mean_coordination": {"mean": 5.935, "standard_error": 0.053, "cells": 6}, "mean_bond_length_angstrom": {"mean": 2.009, "standard_error": 0.004, "cells": 6}, "formation_energy_ev_per_atom": {"mean": -3.202, "standard_error": 0.005, "cells": 6}, "neighbours": {"Hf": {"O": {"number": 6.185, "median_distance_angstrom": 2.092}}, "O": {"Hf": {"number": 0.763, "median_distance_angstrom": 2.092}, "Ta": {"number": 1.758, "median_distance_angstrom": 1.973}}, "Ta": {"O": {"number": 5.833, "median_distance_angstrom": 1.973}}}, "spectrum": {"note": "Near and below the gap it includes the defect states that so fast a quench leaves.", "photon_energy_ev": [3.7, 4.2, 4.7, 5.2, 5.7, 6.2, 6.7, 7.2, 7.7], "epsilon_2": [0.0, 0.0, 0.047, 0.569, 2.081, 4.164, 5.258, 5.415, 5.225]}, "notes_on_the_results": {"remarks": ["HSE06's highest filled and lowest empty levels at Γ, which may be a defect's, lie 4.82, 4.71, 4.67, 4.47 eV apart in the cells. It puts the six levels on each side of the gap 1.06 eV further apart, on average, than r²SCAN does.", "Tauc's line is fitted to the cells' mean r²SCAN spectrum of independent electrons, raised by that much, where α is 30,000 to 200,000 cm⁻¹. α first reaches 10,000 cm⁻¹ at 4.85 eV and 100,000 cm⁻¹ at 5.40 eV.", "The cells' own indices are 2.106, 2.166, 2.126, 2.084, and those cells' mean density is 8.164 g/cm³."]}, "run_times": ["melt and quench on the learned potential PET-MAD-S 1.6 (with VASP's single points, to correct its pressure), 6 runs (104 atoms): 3,588 to 7,774 s each on 4 vCPUs (AMD EPYC, Intel Xeon).", "r²SCAN+rVV10 relaxation in VASP, 6 runs (104 atoms): 629 to 4,258 s each on 16 vCPUs (AMD EPYC).", "r²SCAN response to a field in VASP, 4 runs (104 atoms): 1,179 to 2,718 s each on 16 vCPUs (AMD EPYC, Intel Xeon).", "r²SCAN+rVV10 force constants in VASP, 4 runs (104 atoms): 636 to 1,041 s each on 16 vCPUs (AMD EPYC, Intel Xeon).", "r²SCAN+rVV10 elastic constants in VASP, 6 runs (104 atoms): 995 to 1,721 s each on 16 vCPUs (AMD EPYC).", "HSE06 levels in VASP, 4 runs (104 atoms): 279 to 391 s each on 16 vCPUs (AMD EPYC, Intel Xeon).", "r²SCAN optical spectrum in VASP, 4 runs (104 atoms): 546 to 1,014 s each on 16 vCPUs (AMD EPYC)."]}